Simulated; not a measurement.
{"formula": "SiP2O7", "space_group": "P2_1/c", "property": "Seebeck coefficient against doping and temperature", "of": {"carriers": "electrons"}, "method": {"name": "Boltzmann equation at a constant relaxation time, on r²SCAN's bands with spin–orbit coupling", "program": "The DFT code and BoltzTraP2 26.3.1", "known_error": "In our only tests with gaps over 1 eV in r²SCAN, on three oxides and TiCoSb, whose gaps reach 2.2 eV, it fell short of all 14 measured coefficients, typically by a third."}, "notes": ["BoltzTraP2 interpolated the bands from 205 k-points that symmetry leaves distinct, and misses further points near the edges by about 1 meV.", "Each mass is that of one parabolic band with as many electrons and the same conductivity or Seebeck coefficient.", "The values without an axis are for grains of all orientations side by side. In so low a symmetry the axes are the conductivity's principal ones, which are found anew at each doping and temperature.", "While one sign of carrier conducts, the coefficient depends on how the relaxation time changes with energy, and not on its length. The second set of values has scattering in proportion to the density of states, which in doped crystals missed measurements by more, nearly always falling short, and sometimes had the wrong sign.", "The highest power factor is sought among the dopings of 10¹⁷ to 10²¹ per cm³ that give the coefficient the carriers' own sign, and leave the Fermi level within 0.5 eV of the gap.", "Doping only moves the Fermi level in the static crystal's bands, which is crude at 10²¹ per cm³. Phonon drag and polarons are left out, and whether the crystal can be so doped or so heated isn't calculated.", "The remaining notes are on the crystal's structure and ground state.", "The gap in r²SCAN is typically 20 to 30% too narrow, by our tests."], "caution": "Some of these results are doubtful; see the notes after them.", "values": {"net_doping_per_cm3": [1e+18, 1e+19, 1e+20, 1e+21], "seebeck_coefficient_microvolt_per_K": {"300 K": [-405, -214, -69, null], "600 K": [-495, -299, -125, null], "900 K": [-549, -352, -168, null]}, "seebeck_coefficient_with_scattering_by_density_of_states_microvolt_per_K": {"300 K": [-355, -171, -44, null], "600 K": [-446, -252, -88, null], "900 K": [-498, -302, -123, null]}, "seebeck_coefficient_by_axis_microvolt_per_K": {"best conducting": {"300 K": [-405, -214, -70, null], "600 K": [-496, -300, -127, null], "900 K": [-550, -354, -170, null]}, "second": {"300 K": [-405, -214, -69, null], "600 K": [-495, -299, -125, null], "900 K": [-548, -352, -168, null]}, "third": {"300 K": [-404, -213, -68, null], "600 K": [-494, -298, -123, null], "900 K": [-546, -349, -165, null]}}, "conductivity_over_relaxation_time_1e18_per_ohm_m_s": {"300 K": [0.056, 0.55, 5.3, null], "600 K": [0.054, 0.54, 5.2, null], "900 K": [0.052, 0.52, 5.1, null]}, "conductivity_over_relaxation_time_by_axis_1e18_per_ohm_m_s": {"best conducting": {"300 K": [0.064, 0.64, 6.2, null], "600 K": [0.063, 0.62, 6.1, null], "900 K": [0.061, 0.61, 6.0, null]}, "second": {"300 K": [0.053, 0.53, 5.0, null], "600 K": [0.051, 0.51, 4.9, null], "900 K": [0.05, 0.5, 4.8, null]}, "third": {"300 K": [0.05, 0.49, 4.7, null], "600 K": [0.048, 0.48, 4.6, null], "900 K": [0.046, 0.46, 4.4, null]}}, "fermi_level_above_the_conduction_band_bottom_eV": {"300 K": [-0.06, 0.01, 0.15, null], "600 K": [-0.17, -0.04, 0.13, null], "900 K": [-0.3, -0.12, 0.11, null]}, "conductivity_mass_in_electron_masses": {"300 K": [0.51, 0.51, 0.53, null], "600 K": [0.52, 0.52, 0.54, null], "900 K": [0.54, 0.54, 0.56, null]}, "seebeck_mass_in_electron_masses": {"300 K": [0.5, 0.5, 0.51, null], "600 K": [0.51, 0.51, 0.51, null], "900 K": [0.51, 0.51, 0.52, null]}, "highest_power_factor_over_relaxation_time_1e10_W_per_m_K2_s": {"300 K": 3.0, "600 K": 8.2, "900 K": 15}, "doping_at_that_power_factor_per_cm3": {"300 K": 3e+19, "600 K": 9e+19, "900 K": 2e+20}, "seebeck_coefficient_at_that_power_factor_microvolt_per_K": {"300 K": -131, "600 K": -135, "900 K": -134}, "gap_of_these_bands_eV": 6.3}, "structure": {"cell": {"a": 4.307, "b": 7.156, "c": 6.294, "beta": 103.78}, "sites": [["Si", "2a", 0, 0, 0], ["P", "4e", 0.3871, 0.1117, 0.6833], ["O", "2d", 0.5, 0, 0.5], ["O", "4e", 0.1495, 0.5107, 0.2626], ["O", "4e", 0.2359, 0.207, 0.0913], ["O", "4e", 0.3102, 0.6433, 0.639]], "relaxed_in": "r²SCAN", "starting_structure": "a calculated one from the Materials Project"}, "ground_state": {"method": "r²SCAN", "program": "dft", "energy_above_hull_meV_per_atom": 63, "magnetic_order": "none"}, "notes_on_the_results": {"notes": ["The bands have a gap of 6.30 eV, against a gap of 6.30 eV without spin–orbit coupling.", "Within 0.3 eV of their bottom, the conduction bands have minima at Γ (one valley).", "A null Seebeck coefficient at one doping is where the Fermi level would lie over 0.5 eV beyond the gap, which wasn't calculated.", "The remaining notes are on the crystal's structure and ground state.", "The crystal lies 63 meV per atom above another structure of this formula, a measured one (COD 8103663) in space group P2_1/c too but with its atoms arranged differently."]}, "run_times": {"this_property": ["r²SCAN+SOC single point with band energies, 3 runs (20 atoms, 48 k-points): from 10 s (bands at 40 k-points) to 33 s (bands at 70 k-points) on 16 vCPUs, summing to 66 s.", "BoltzTraP2, band interpolation and Boltzmann transport (20 atoms, 9 bands, 205 irreducible k-points): 5 s on 4 vCPUs (AMD EPYC).", "BoltzTraP2, band interpolation and search for valleys (20 atoms, 9 bands, 205 irreducible k-points): 3 s on 4 vCPUs (AMD EPYC).", "Together these used 18 vCPU-minutes."]}}